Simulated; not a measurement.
{"material": "amorphous Si₅₀Ta₅₀ oxide", "nominal_atomic_percent": {"O": 69.23, "Si": 15.38, "Ta": 15.38}, "how_its_cells_were_made": "The learned potential PET-MAD-S 1.6 cooled 6 melts of about 104 atoms (starting temperature 4300 to 4500 K) at 94 to 99 K/ps, with its pressure corrected to DFT's, to 45% of their starting temperature, and then to 300 K in a few ps. VASP, in r²SCAN+rVV10 without spin, then relaxed each glass's atoms and volume at 0 K. Springs kept the hot anions from pairing. So fast a quench leaves more disorder than a real glass has, and the composition may really crystallise or unmix.", "cell": "Number 3 of 6. One cell's values scatter about the glass's.", "atoms_in_the_cell": {"O": 72, "Si": 16, "Ta": 16}, "structure": {"method": "A learned potential's quench, last relaxed in r²SCAN+rVV10 by our DFT code.", "cubic_cell_side_angstrom": 11.405, "positions_angstrom": {"O": [[1.71, 4.54, 1.51], [9.39, 2.04, 3.87], [8.4, 3.15, 1.33], [6.56, 4.99, 0.84], [6.69, 7.92, 4.94], [6.77, 6.48, 10.19], [0.09, 2.76, 7.94], [2.29, 4.18, 9.3], [5.81, 0.59, 8.0], [10.35, 1.89, 6.05], [3.64, 10.39, 8.85], [2.96, 11.32, 4.06], [5.14, 7.06, 1.02], [9.29, 9.38, 4.66], [5.6, 10.8, 10.38], [7.45, 1.83, 10.25], [1.92, 10.94, 6.87], [7.2, 9.51, 2.96], [9.88, 1.03, 9.68], [5.92, 3.06, 2.41], [7.67, 4.74, 3.28], [4.89, 5.91, 5.18], [2.51, 8.47, 7.37], [4.33, 1.86, 5.23], [8.02, 10.98, 8.64], [0.09, 11.33, 4.98], [10.16, 1.63, 0.82], [4.39, 8.34, 10.49], [10.51, 11.23, 7.47], [8.42, 4.24, 10.39], [3.33, 10.12, 0.23], [4.54, 9.0, 2.59], [1.46, 8.8, 4.97], [3.72, 3.69, 7.05], [9.57, 4.53, 5.22], [2.38, 6.44, 5.65], [0.18, 7.49, 8.96], [4.55, 6.26, 7.88], [10.86, 3.44, 10.35], [5.74, 9.02, 7.29], [5.14, 1.6, 0.33], [5.41, 10.81, 5.03], [10.18, 4.61, 2.72], [4.13, 8.37, 5.3], [11.22, 5.22, 7.47], [0.48, 6.79, 2.39], [9.07, 6.8, 4.13], [1.21, 9.83, 9.21], [0.67, 2.43, 2.53], [4.51, 5.21, 10.54], [6.19, 4.34, 8.5], [1.55, 1.16, 8.79], [9.64, 8.71, 2.04], [7.93, 0.18, 5.85], [0.23, 8.63, 11.32], [9.26, 6.42, 8.8], [2.98, 4.06, 4.6], [8.21, 9.2, 6.92], [1.81, 2.12, 5.94], [9.1, 11.24, 3.12], [3.34, 2.49, 2.12], [8.7, 3.84, 7.81], [3.03, 6.18, 3.14], [7.33, 6.58, 6.92], [2.39, 6.98, 0.74], [5.08, 0.72, 2.86], [1.72, 2.34, 0.07], [10.05, 9.69, 9.57], [0.04, 10.33, 2.61], [10.28, 7.43, 6.62], [4.49, 2.56, 9.39], [1.99, 9.04, 2.33]], "Si": [[9.12, 5.24, 3.82], [0.03, 8.9, 9.72], [3.39, 5.62, 4.65], [7.13, 4.01, 1.95], [4.24, 9.94, 10.28], [1.9, 2.93, 1.56], [10.63, 6.63, 7.99], [2.33, 9.93, 8.06], [4.44, 0.56, 4.33], [2.61, 8.03, 5.83], [5.69, 6.0, 11.33], [4.86, 1.98, 1.85], [8.82, 9.64, 3.09], [1.89, 6.05, 1.99], [3.2, 2.93, 5.75], [9.62, 11.08, 8.83]], "Ta": [[8.64, 7.82, 5.8], [9.23, 2.48, 10.78], [1.15, 2.81, 9.7], [10.18, 3.74, 6.82], [0.66, 1.04, 7.04], [7.74, 5.29, 9.06], [10.18, 2.73, 2.39], [3.69, 8.34, 0.96], [5.74, 1.25, 9.91], [6.83, 10.64, 7.21], [5.66, 9.18, 4.01], [0.15, 8.56, 1.74], [5.52, 7.16, 6.61], [1.4, 10.32, 3.91], [9.56, 0.38, 4.93], [4.28, 4.39, 8.79]]}}, "density": {"method": "The volume that VASP's r²SCAN+rVV10 gave after the learned potential's quench.", "known_error": "It was 4% from the measured density (root mean square) in 45 oxide glasses and dense films.", "g_per_cm3": 5.03}, "thermal_conductivity": {"method": "Calculated by the harmonic theory of Allen and Feldman, in r²SCAN+rVV10 without spin, by our plane-wave PAW DFT code. That relaxed the cell's atoms again at its volume, to 0.003 eV/Å, and found its force constants by perturbation theory, at 500 eV and Γ. They were interpolated to 4×4×4 wavevectors, with the long-ranged forces of the Born charges. A mode's diffusivity sums its couplings to the others by the heat flux, and we gave that sum's delta function a Gaussian's standard deviation of 1.3 meV, which is four spacings of the lower half of the modes. The modes have Bose–Einstein statistics, and the structure is frozen at every temperature. Anharmonicity, the long free paths of sound waves, any electrons' heat and a film's interfaces are left out.", "known_error": "It usually reads low, and it failed its check on films. For about 55 bulk oxide glasses at room temperature, it gave a median 0.8 of the measured value, and 0.65 to 1.1 for eight in ten. About a quarter of those were measured as diffusivities, which we multiplied by our own heat capacities. For 19 oxide and nitride films the median was 0.8 too, but that range was 0.5 to 1.6, and it predicted the changes between one laboratory's films no better than assuming none. In–Zn and In–Ga–Zn oxides read 0.45 to 0.75, and no oxide of Hf or Zr could be checked. Other temperatures are nearly unchecked, and the cold values can be much lower still, as Si₃N₄'s was at 100 K.", "at_300_k_w_per_m_k": 0.63, "along_x_y_and_z_at_300_k_w_per_m_k": [0.615, 0.627, 0.648], "by_temperature_w_per_m_k": {"100 K": 0.339, "150 K": 0.451, "200 K": 0.529, "250 K": 0.586, "300 K": 0.63, "400 K": 0.692, "500 K": 0.731, "600 K": 0.756}}, "dielectric_response": {"method": "Perturbation theory in r²SCAN+rVV10 by our DFT code, on a shifted 2×2×2 mesh, with the ions' part from the harmonic modes at Γ. One soft mode can dominate that part in a cell.", "known_error": "These weren't themselves checked against measurements. In 356 oxide cells both constants were a median 2% above those of a method in VASP, whose static constant erred by about 25% against measured oxides. That one was 1.6 to 1.8 times too high for five of nine films with much La or Zr, and only 0.4 to 0.6 of the four highest measured constants, those of Nb₂O₅, SrTa₂O₆, LaLuO₃ and a bismuth borate.", "electronic_dielectric_constant": 3.17, "static_dielectric_constant": 9.78, "mean_born_charges_e": {"O": -2.04, "Si": 3.68, "Ta": 5.51}}, "run_times": ["r²SCAN+rVV10 relaxation, perturbation theory with a field and Allen–Feldman sums in our DFT code (104 atoms): 565 s on 16 vCPUs (AMD EPYC)."]}